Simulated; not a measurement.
{"formula": "GaAlAs2", "space_group": "P-4m2", "property": "a dopant's or impurity's charge states, levels and formation energy", "of": {"defect": "B on Al's site"}, "series": ["Guests on Al's site in GaAlAs2 (P-4m2)", "B on Al's site in different crystals"], "results": {"r²SCAN": {"method": {"name": "r²SCAN supercell at one k-point, searched from several starting structures in PBEsol, corrected for its size, and set against HSE06's band edges, with the energies of the states that are stable or nearly so from a larger supercell of 96 atoms at four k-points", "program": "VASP 6.6.1 for the supercells and the alignment of the band edges, and our DFT code for the host's permittivities, gap in HSE06 and competing phases, with our own scripts for the search, the relaxations and the size correction", "known_error": "As it's run here, against 16 measured levels of s and p elements on a site (12 in Si or Ge), this method was 0.09 eV off on average, or 7% of the gap (34% at worst), where guessing mid-gap is 31% off. That passed our mark. It gave no value for 2 more. The tests of the method as it's run here weren't blind: the calculation, and our rules for which values count, were refined after results on those cases had been seen, though nothing was fitted to them. Formation energies were checked only for 8 interstitial 3d metals in Si, and were 0.43 eV (16%) from measured ones on average, and mostly too low.", "formation_energies": "They are VASP's, all raised by 0.01 eV, which is our DFT code's difference from it on single points at a charge of 0, each with its own elements. That is because VASP's PAW files here are lighter."}, "values": {"host_band_gap_in_HSE06_eV": 1.85, "stable_charges": [0], "transition_levels": [], "formation_energy_with_fermi_level_at_valence_band_top_eV": {"0": 1.06}, "formation_energy_with_fermi_level_in_mid_gap_eV": 1.06, "growth_for_these_energies": {"favours_the_defect": "most", "chemical_potentials_from_elements_at_0_K_eV": {"B": -0.24, "Al": -1.25}, "in_equilibrium_with": ["elemental As", "solid B₆As from the Materials Project", "solid AlAs from the Materials Project"]}}, "bader_charges": {"method": "Bader's partition of r²SCAN's density in our DFT code, on VASP's structures and spins, in units of e. They are usually much smaller than formal charges.", "by_the_cell's_charge": {"0": {"guest": 0.26, "atom_that_it_replaces": 2.11, "nearest_neighbours": [{"element": "As", "count": 4, "mean_charge": -0.93, "in_the_perfect_crystal": -1.45}]}}}, "second_code": {"method": "Our DFT code repeated the stable states in r²SCAN as single points on VASP's structures and spins, with its own PAW files and its own energies of the elements. It then searched each for a lower electronic state, with the spin free and the atoms held. The structures, the band edges, any change in a larger supercell and any hydrogen-like estimate are taken from the first calculation, so those aren't checked.", "formation_energy_from_the_elements_in_mid_gap": {"VASP_eV": 2.07, "dft_eV": 2.07, "difference_as_percent": 0.2}, "search_by_charge": {"0": "It found no state more than 0.05 eV lower."}}}, "HSE06": {"method": {"name": "HSE06 supercell at one k-point, with the atoms relaxed from where r²SCAN left them after a search in PBEsol, and corrected for its size, with r²SCAN's changes of energy in a larger supercell of 96 atoms at four k-points", "program": "Our DFT code, after the semilocal runs in VASP 6.6.1, with our own scripts for the search, the relaxations and the size correction", "known_error": "As it's run here, against 18 measured levels of s and p elements on a site (13 in Si or Ge), this method was 0.08 eV off on average, or 9% of the gap (36% at worst), and mostly too high, where guessing mid-gap is 32% off. That passed our mark. The tests of the method as it's run here weren't blind: the calculation, and our rules for which values count, were refined after results on those cases had been seen, though nothing was fitted to them."}, "values": {"host_band_gap_eV": 1.85, "stable_charges": [0], "transition_levels": []}}, "DD-RSH-CAM": {"method": {"name": "DD-RSH-CAM supercell at one k-point, with the atoms relaxed from where r²SCAN left them after a search in PBEsol, and corrected for its size, with r²SCAN's changes of energy in a larger supercell of 96 atoms at four k-points", "program": "Our DFT code, after the semilocal runs in VASP 6.6.1, with our own scripts for the search, the relaxations and the size correction", "known_error": "As it's run here, against 16 measured levels of s and p elements on a site (13 in Si or Ge), this method was 0.10 eV off on average, or 10% of the gap (42% at worst), and mostly too high, where guessing mid-gap is 31% off. That passed our mark. It gave no value for 2 more. The tests of the method as it's run here weren't blind: the calculation, and our rules for which values count, were refined after results on those cases had been seen, though nothing was fitted to them."}, "values": {"host_band_gap_eV": 2.01, "stable_charges": [0], "transition_levels": []}}}, "agreement": "The functionals r²SCAN, HSE06 and DD-RSH-CAM agree that this defect stays neutral, with no donor or acceptor level. These results aren't independent: the hybrids start from r²SCAN's structures and spins, or from each other's, and try no other charge, and r²SCAN takes HSE06's band edges.", "formation_energy_from_the_elements_in_mid_gap": {"about": "The guest comes from its element at 0 K, and any atom that it replaces returns to its own, so no compound limits their chemical potentials. The Fermi level is in the middle of HSE06's gap, and each method has its own lowest charge there. The elements have r²SCAN's structures and magnetic orders in each method, but for weak moments and moves worth under 0.05 eV, and any change that r²SCAN found in a larger supercell is added in each. Unless it's noted otherwise, the r²SCAN and rev-vdW-DF2 values are VASP's, shifted by our DFT code's difference from it on single points in r²SCAN. The HSE06 value comes from the same code and supercells as its levels, with no dispersion forces. The rev-vdW-DF2 value comes from single points in VASP on r²SCAN's structures and spins, at each charge within 0.5 eV of the lowest in r²SCAN. HSE06's and rev-vdW-DF2's formation energies haven't been checked against measurements.", "r²SCAN": {"program": "VASP, shifted towards our DFT code", "charge": 0, "energy_eV": 2.07}, "HSE06": {"program": "our DFT code", "charge": 0, "energy_eV": 2.04, "by_charge_with_fermi_level_at_valence_band_top_eV": {"0": 2.04}}, "rev-vdW-DF2": {"program": "VASP, shifted towards our DFT code", "charge": 0, "energy_eV": 1.7}, "agreement": {"on_the_sign": "they agree", "spread_eV": 0.37, "spread_as_percent_of_the_mean_size": 19}}, "explaining_quantities": {"about": "These are for the first supercell, and the charges that came out stable, except those whose energy is only an estimate. Each functional relaxes from the last one's structure, and stops once it's predicted to gain under 8 meV more (16 in r²SCAN, after its first step), so distances may be a few hundredths of an Å off its own minimum, or still the last one's. One k-point can split bonds that should be equal, by as much as 6% for a soft centre in a narrow gap, and so a splitting of that size doesn't show a real distortion. A guest's move off its site may be false too. Orbitals are Kohn–Sham ones at the supercell's one k-point, which misses the band edges, and count from that functional's own valence-band top with no correction for the cell's charge, so they aren't transition levels. The nearest atoms needn't all be bonded.", "host_band_edges_on_r²SCAN's_structure_with_the_mean_potentials_aligned": {"r²SCAN": {"valence_band_top_eV": 0.0, "conduction_band_bottom_eV": 1.45}, "HSE06": {"valence_band_top_eV": -0.2, "conduction_band_bottom_eV": 1.65}}, "host_static_permittivity_in_r²SCAN_principal_values": [11.8, 11.8, 11.8], "r²SCAN": {"moments_and_shares": "within VASP's atomic spheres", "nearest_atoms_of_the_replaced_atom_Å": {"As": [2.45, 2.45, 2.45, 2.45]}, "by_charge": {"0": {"nearest_atoms_Å": {"As": [2.16, 2.17, 2.17, 2.17]}, "guest_off_its_site_Å": 0.01, "largest_move_of_a_host_atom_Å": 0.3, "the_cell's_moment_μB": 0, "highest_filled_orbital": {"eV": -0.1, "percent_on_the_guest": 1}, "lowest_empty_orbital": {"eV": 2.12, "percent_on_the_guest": 1}}}}, "HSE06": {"moments_and_shares": "Hirshfeld's and Voronoi's, in our DFT code", "nearest_atoms_of_the_replaced_atom_Å": {"As": [2.45, 2.45, 2.45, 2.45]}, "by_charge": {"0": {"no_atom_moved_in_this_functional": true, "nearest_atoms_Å": {"As": [2.16, 2.17, 2.17, 2.17]}, "guest_off_its_site_Å": 0.01, "largest_move_of_a_host_atom_Å": 0.3, "the_cell's_moment_μB": 0, "highest_filled_orbital": {"eV": -0.13, "percent_on_the_guest": 1}, "lowest_empty_orbital": {"eV": 2.49, "percent_on_the_guest": 2}}}}, "DD-RSH-CAM": {"moments_and_shares": "Hirshfeld's and Voronoi's, in our DFT code", "nearest_atoms_of_the_replaced_atom_Å": {"As": [2.45, 2.45, 2.45, 2.45]}, "by_charge": {"0": {"nearest_atoms_Å": {"As": [2.16, 2.16, 2.17, 2.17]}, "guest_off_its_site_Å": 0.01, "largest_move_of_a_host_atom_Å": 0.29, "the_cell's_moment_μB": 0, "highest_filled_orbital": {"eV": -0.12, "percent_on_the_guest": 1}, "lowest_empty_orbital": {"eV": 2.55, "percent_on_the_guest": 3}}}}}, "structure": {"host": {"relaxed_in": "r²SCAN", "relaxed_by": "our DFT code", "cell": {"a": 4.014, "c": 5.669}, "sites": [["Ga", "1a", 0, 0, 0], ["Al", "1c", 0.5, 0.5, 0.5], ["As", "2g", 0, 0.5, 0.2507]], "starting_structure": "an ordered model of a disordered alloy, made by putting other elements into a structure from the Materials Project or the Crystallography Open Database and relaxing it with the learned potential PET-OMat"}, "defect_in_r²SCAN": {"supercell_vectors_Å": [[-4.014, -8.028, -5.669], [4.014, -8.028, 5.669], [-8.028, 4.014, 5.669]], "the_16_nearest_atoms_from_the_guest_by_charge_Å": {"0": [["As", -0.01, 1.78, 1.22], ["As", 0.0, -1.79, 1.22], ["As", -1.78, 0.01, -1.24], ["As", 1.78, -0.01, -1.24], ["Ga", 1.97, 1.95, 2.76], ["Ga", -1.97, -1.96, 2.76], ["Ga", -1.95, -1.98, -2.77], ["Ga", -1.98, 1.96, 2.77], ["Ga", 1.97, 1.97, -2.77], ["Ga", 1.96, -1.97, -2.78], ["Ga", -1.95, 1.99, -2.77], ["Ga", 1.98, -1.97, 2.77], ["Al", -3.94, 0.02, 0.03], ["Al", 3.96, -0.02, -0.02], ["Al", 0.03, 3.97, -0.02], ["Al", -0.01, -3.97, -0.03]]}}}, "notes": {"on all the methods": ["Charges from +2 to −2 were calculated, in a supercell of 48 atoms whose images lie 10.6 Å apart. There, at one mean-value k-point, away from Γ, VASP relaxed 23 defect structures with PBEsol, and then, with r²SCAN, the best at each charge that the defect held. A relaxation stops, often at its first step in the second functional, once it is predicted to gain under 4 meV more in the first or 8 meV in the second (16 after its first step), and that gain is counted. One that runs out of steps may have up to 50 meV left. The size correction (after Kumagai and Oba) uses a static permittivity of 11.8. Of the structures in PBEsol, 4 began from random distortions, at a charge of 0. Where PBEsol left other forms near the best there, the lowest few were relaxed in r²SCAN too. That stage found no clearly lower state that is counted.", "An electron that might trap itself beside it wasn't sought.", "Only the nearest neighbours are listed, so longer bonds may be left out.", "Every value leaves out spin–orbit coupling, which in r²SCAN narrows the host's gap by 0.10 eV (7%).", "The host was relaxed with its symmetry kept. On a coarser k-mesh that both codes took, VASP's gap with the supercell's PAW files differs from our DFT code's in HSE06 by −0.003 eV (−0.2%), and in DD-RSH-CAM by −0.003 eV (−0.2%).", "DD-RSH-CAM's share of exact exchange comes from the electronic permittivity in r²SCAN, and wasn't made self-consistent. Fitted to the screening in the random-phase approximation on r²SCAN's bands, its inverse range is 1.20 Å⁻¹.", "The search can still miss a lower structure. In 91 settled defects of a random sample, twelve further random starting structures at each charge that they held lowered the least energy at some Fermi level by over 0.1 eV in 11, in r²SCAN's first supercell. The median of those falls was 0.4 eV (17% of the gap), and the largest 1.9 eV. Counting unstable charges too, 27 of 424 states fell by over 0.1 eV. This record's values include no such further random structures.", "To scale any error here, 0.1 eV is 5.4% of this crystal's gap in HSE06. The tests and other runs of ours that the methods' notes cite mostly used earlier builds of the programs."], "on r²SCAN": ["Aligned by the mean electrostatic potential, HSE06's valence-band top lies 0.20 eV below r²SCAN's, and its conduction-band bottom 0.19 eV above r²SCAN's, whose gap is 1.45 eV with the supercell's settings. Unless it is said below, a deep level stays put while those edges move, so its depth changes by that edge's shift.", "With r²SCAN, VASP also relaxed the states that are stable or nearly so in a larger supercell, of 96 atoms whose images lie 13.9 Å apart, and corrected them likewise. That changed their energies by −0.02 eV at 0. In that cell they and the perfect crystal were last relaxed with four k-points in place of one, which by itself changed their energies by up to 0.01 eV. The results include those changes, while the structures are the first cell's. Any other charge takes the change of the nearest one that was repeated. Counting from the valence-band top, the first cell alone gave no level in the gap.", "The defect is neutral at every Fermi level, with no level in the gap.", "At a charge of 0, it has 4 As at 2.17 Å, where Al had 4 As at 2.45 Å.", "These energies put the crystal 4 meV per atom above its competing phases of other formulas, which is within the functional's error, so it is taken as level with them, which narrows the chemical potentials' range or fixes them.", "With the Fermi level at the valence-band top, the formation energy is 6.23 eV at a charge of −2. By these runs that charge is never stable, and in a larger cell the defect may not keep it.", "The chemical potentials rest on energies at 0 K in r²SCAN, by our DFT code, of the elements, the host and any competing phases, each relaxed within its symmetry and searched for lower magnetic states in small cells. Those phases were picked from lists of known and predicted crystals by earlier calculations and learned potentials' estimates, so one may have been missed. Unmeasured cells that seem to be only the host with a little of the guest weren't counted."], "on HSE06": ["Our DFT code then relaxed the perfect cell and two of the defect's structures in HSE06, on the same lattice. The perfect cell's atoms hardly moved. The valence-band top and the gap of 1.85 eV are HSE06's by our DFT code for the crystal's own cell, whose atoms were relaxed likewise, but on a k-mesh and with its symmetry kept. That hardly changed the gap.", "At each structure's end our DFT code searched for a lower electronic state, with the net spin free. The atoms were held in that search, so it can miss a state that is lower only once they have moved. For the states that count it found none more than 0.03 eV lower.", "With r²SCAN, VASP also relaxed the states that are stable or nearly so in a larger supercell, of 96 atoms whose images lie 13.9 Å apart, and corrected them likewise. That changed their energies by −0.02 eV at 0. In that cell they and the perfect crystal were last relaxed with four k-points in place of one, which by itself changed their energies by up to 0.01 eV. HSE06 wasn't run in that cell, and its energies at those charges are given the same changes. Any other charge takes the change of the nearest one that was repeated.", "The defect is neutral at every Fermi level, with no level found in the gap. No positive state was found to be stable in the gap. No negative state was found to be stable in the gap.", "Counting from the valence-band top, the study from r²SCAN's energies, in the same gap, has no level in the gap.", "At a charge of 0, it has 4 As at 2.17 Å, where Al had 4 As at 2.45 Å.", "The defect's own relaxation in HSE06 gained 0.00 eV at 0 and 0.02 eV at −2."], "on DD-RSH-CAM": ["Our DFT code then relaxed the perfect cell and two of the defect's structures in DD-RSH-CAM, on the same lattice. The perfect cell's atoms moved by up to 0.01 Å, which gained 0.01 eV, and the defect's structures were given the same moves beforehand. The valence-band top and the gap of 2.01 eV are DD-RSH-CAM's by our DFT code for the crystal's own cell, whose atoms were relaxed likewise, but on a k-mesh and with its symmetry kept. That narrowed the gap by 0.01 eV. DD-RSH-CAM's share of exact exchange falls from 100% at short range to 10% at long range, which is the inverse of the crystal's electronic permittivity, and is half way between at 0.4 Å.", "At each structure's end our DFT code searched for a lower electronic state, with the net spin free. The atoms were held in that search, so it can miss a state that is lower only once they have moved. For the states that count it found none more than 0.03 eV lower.", "With r²SCAN, VASP also relaxed the states that are stable or nearly so in a larger supercell, of 96 atoms whose images lie 13.9 Å apart, and corrected them likewise. That changed their energies by −0.02 eV at 0. In that cell they and the perfect crystal were last relaxed with four k-points in place of one, which by itself changed their energies by up to 0.01 eV. DD-RSH-CAM wasn't run in that cell, and its energies at those charges are given the same changes. Any other charge takes the change of the nearest one that was repeated.", "The defect is neutral at every Fermi level, with no level found in the gap. No positive state was found to be stable in the gap. No negative state was found to be stable in the gap.", "Counting from the valence-band top, the study from r²SCAN's energies, in HSE06's gap of 1.8 eV, has no level in the gap.", "At a charge of 0, it has 4 As at 2.16 Å, where Al had 4 As at 2.45 Å.", "The defect's own relaxation in DD-RSH-CAM gained 0.01 eV at 0 and 0.03 eV at −2."]}, "run_times": ["HSE06 single point, with a search for lower states, in our DFT code (48 atoms): 164 s on 8 vCPUs (Intel Xeon).", "HSE06 relaxation, with a search for lower states, in our DFT code, 3 runs (48 atoms): 97 to 206 s each on 8 vCPUs (AMD EPYC, Intel Xeon).", "HSE06 band edges of the host in our DFT code (4 atoms): 5 s on 16 vCPUs (AMD EPYC).", "HSE06 relaxation of the host's own cell in our DFT code (4 atoms): 9 s on 8 vCPUs (AMD EPYC).", "HSE06 band edges of the host in our DFT code (4 atoms): 15 s on 8 vCPUs (Intel Xeon).", "DD-RSH-CAM single point, with a search for lower states, in our DFT code (48 atoms): 206 s on 8 vCPUs (Intel Xeon).", "DD-RSH-CAM relaxation, with a search for lower states, in our DFT code, 3 runs (48 atoms): 151 to 386 s each on 8 vCPUs (AMD EPYC, Intel Xeon).", "DD-RSH-CAM band edges of the host in our DFT code (4 atoms): 6 s on 16 vCPUs (AMD EPYC).", "DD-RSH-CAM relaxation of the host's own cell in our DFT code (4 atoms): 11 s on 8 vCPUs (AMD EPYC).", "DD-RSH-CAM band edges of the host in our DFT code (4 atoms): 22 s on 8 vCPUs (Intel Xeon).", "HSE06 single point of a reference in our DFT code, 2 runs (1 to 12 atoms): 11 to 18 s each on 8 vCPUs (AMD EPYC).", "r²SCAN single point, with a search for lower states, in our DFT code, 2 runs (48 atoms): 41 to 42 s each on 8 vCPUs (AMD EPYC).", "r²SCAN single point of a reference in our DFT code, 2 runs (1 to 12 atoms): 2 to 3 s each on 8 vCPUs (AMD EPYC)."]}